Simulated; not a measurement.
{"formula": "CaMgZnAl", "space_group": "F-43m", "property": "relaxed structure and formation energy", "method": {"name": "r²SCAN", "program": "dft", "known_error": "On alloys and other crystals with few anions or none in our tests, it missed measured formation enthalpies by 0.05 eV per atom and volumes by 1.5% on average. Its competing phases and elements may have used any of our builds. Put on one zero, their energies agreed within 0.13 meV per atom in nine of ten, but about one magnetic run in fifty ended in another state."}, "notes": ["A learned potential took the relaxation's first steps, and DFT finished it. No distortion of lower symmetry was looked for, except any that an order of spins or orbitals brings, so the crystal may be unstable against one.", "The hull is built from a list of measured and predicted phases of these elements, in the same method. Most of those were relaxed by a learned potential and then loosely by DFT, which in a few left the potential's cell as it was.", "The states at the Fermi level are averaged over about 0.1 eV.", "Our list of phases has no other structure of this formula, so none was compared."], "values": {"formation_energy_eV_per_atom": -0.149, "energy_above_hull_meV_per_atom": 112, "cohesive_energy_eV_per_atom": 2.36, "band_gap_eV": 0.0, "states_at_fermi_level_per_eV_per_atom": 0.27, "unenhanced_sommerfeld_coefficient_mJ_per_K2_per_mol_of_atoms": 0.63, "density_g_per_cm3": 3.08, "volume_Å3_per_atom": 21.1, "magnetic_order": "none", "dimensions_of_bonding": 3, "is_polar": false, "nearest_neighbours_Å": {"Ca–Zn": 3.02, "Mg–Al": 3.02, "Mg–Zn": 3.02}, "neighbours": {"Ca": "4 Zn at 3.02 Å, 4 Al at 3.02 Å and 6 Mg at 3.48 Å", "Mg": "4 Zn at 3.02 Å, 4 Al at 3.02 Å and 6 Ca at 3.48 Å", "Zn": "4 Ca at 3.02 Å and 4 Mg at 3.02 Å", "Al": "4 Mg at 3.02 Å and 4 Ca at 3.02 Å"}, "shortest_distances_of_other_pairs_Å": {"Zn–Al": 3.48}, "lowest_mixture_of_other_formulas": [{"formula": "CaMg2Zn", "space_group": "Cmcm", "share_of_atoms": 0.5, "formation_energy_eV_per_atom": -0.175, "structure_is_from": "OQMD"}, {"formula": "CaZn2Al2", "space_group": "I4/mmm", "share_of_atoms": 0.312, "formation_energy_eV_per_atom": -0.338, "structure_is_from": "the Materials Project"}, {"formula": "CaAl2", "space_group": "Fd-3m", "share_of_atoms": 0.188, "formation_energy_eV_per_atom": -0.363, "structure_is_from": "the Materials Project"}], "energy_above_that_mixture_meV_per_atom": 112}, "structure": {"cell": {"a": 6.963}, "sites": [["Ca", "4a", 0, 0, 0], ["Mg", "4b", 0.5, 0.5, 0.5], ["Zn", "4c", 0.25, 0.25, 0.25], ["Al", "4d", 0.75, 0.75, 0.75]], "relaxed_in": "r²SCAN", "before_relaxation": {"source": "a calculated one from the Alexandria database", "space_group": "F-43m", "cell": {"a": 7.006}, "sites": [["Ca", "4a", 0, 0, 0], ["Mg", "4b", 0.5, 0.5, 0.5], ["Zn", "4c", 0.25, 0.25, 0.25], ["Al", "4d", 0.75, 0.75, 0.75]]}}, "notes_on_the_results": {"notes": ["The formation energy is relative to fcc Ca, hcp Mg, hcp Zn and fcc Al.", "No lower state came from starting with parallel or opposed spins."]}, "run_times": {"relaxation_and_ground_state": ["The learned potential PET-MAD, first guess at the structure, which DFT may not use (4 atoms): 14 s on 4 vCPUs (AMD EPYC).", "r²SCAN single point, 8 runs: from 5 s (4 atoms, 7×7×7 k-mesh, light settings) to 15 s (8 atoms, 256 k-points, spin-polarised, light settings) on 4 vCPUs (Intel Xeon), summing to 71 s.", "r²SCAN relaxation, 2 runs (4 atoms, 4 steps): 9 s (432 k-points) and 19 s (14×14×14 k-mesh) on 4 vCPUs (Intel Xeon).", "r²SCAN single point with band energies (4 atoms, 8×8×8 k-mesh, bands at 96 k-points): 13 s on 4 vCPUs (Intel Xeon).", "Together these used 8.4 vCPU-minutes."]}}